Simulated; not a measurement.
{"formula": "CsK2Ho(PO4)2", "space_group": "P-3m1", "property": "point defect", "of": {"defect": "Mg on Ho's site"}, "method": {"name": "r²SCAN supercell at one k-point, searched from several starting structures in PBEsol, relaxed in VASP, given its energies by single points in our DFT code, corrected for its size, and set against HSE06's band edges", "program": "VASP 6.6.1 for the supercells' structures, with our DFT code for their energies, our DFT code for the band edges and the permittivity, and pydefect 0.10.1 for the correction", "known_error": "Twenty-four acceptors' levels were 0.26 eV from measured ones on average, and mostly too deep, and localised holes were up to 0.8 eV too deep; formation energies were 0.5 eV off for Schottky and Frenkel pairs, nearly all in halides, and a like calculation of neutral oxygen vacancies was 0.8 eV off. All those tests but the oxygen vacancies' had VASP's energies for the supercells, and not our DFT code's. The cells weren't relaxed again in our DFT code, which would usually change the energies only slightly. A capture's relaxation and emission peak are more sensitive to that."}, "notes": ["Charges from +1 to −1 were calculated, in a supercell of 56 atoms whose images lie 9.8 Å apart. There, at one mean-value k-point, away from Γ, VASP relaxed seven defect structures with PBEsol, and then, with r²SCAN, the best at each charge that the defect held. A relaxation stops, often at its first step in the second functional, once it is predicted to gain under 4 meV more in the first or 8 meV in the second, and that gain is counted. One that runs out of steps may have up to 50 meV left. The size correction (after Kumagai and Oba) uses a static permittivity of 8.0 to 8.7 by axis.", "Aligned by the mean electrostatic potential, HSE06's valence-band top lies 0.81 eV below r²SCAN's, and its conduction-band bottom 0.18 eV above r²SCAN's, whose gap is 5.81 eV with the supercell's settings. The 4f electrons of Ho are held in the core, so any band edge, level or trapping that they would bring is left out. Unless it is said below, a deep level stays put while those edges move, so its depth changes by that edge's shift.", "The remaining notes are on the crystal's structure and ground state.", "Ho is calculated as trivalent, with its 4f electrons held in the core, so their moment and levels are left out. Its PAW file is pslibrary's, regenerated with an added f projector that was set by agreement with VASP.", "The gap in r²SCAN is usually too narrow, but the 4f levels that are left out, above all Pr's and Tb's, can really lie inside a wide gap, and make the real one narrower still."], "caution": "Some of these results are doubtful; see the notes after them.", "values": {"host_band_gap_eV": 6.8, "stable_charges": [0, -1], "further_charges_may_be_stable": true, "transition_levels": [{"charges": "0/-1", "above_valence_band_eV": 1.79, "below_conduction_band_eV": 5.01, "kind": "hole localised at the defect"}], "formation_energy_with_fermi_level_at_valence_band_top_eV": {"0": 0.88, "-1": 2.67}, "formation_energy_with_fermi_level_in_mid_gap_eV": -0.73, "growth_for_these_energies": {"favours_the_defect": "most", "chemical_potentials_from_elements_at_0_K_eV": {"Mg": -5.54, "Ho": -9.61}, "in_equilibrium_with": ["O₂ gas at 1000 K and 1 bar", "solid K₄P₂O₇ (structure by analogy)", "solid CsMgPO₄ from the Materials Project"]}, "unpaired_electrons_outside_4f_shells": {"0": 1, "-1": 0}, "capture_of_a_carrier": {"charge_before": 0, "captures": "electron", "zero_phonon_line_eV": 5.01, "relaxation_energy_eV": 1.38, "mean_phonon_energy_meV": 72, "huang_rhys_factor": 19.3, "classical_barrier_to_nonradiative_capture_eV": 2.38, "emission_peak_if_radiative_eV": 3.63, "emission_width_at_300_K_eV": 0.79}}, "structure": {"cell": {"a": 5.651, "c": 7.955}, "sites": [["Cs", "1a", 0, 0, 0], ["K", "2d", "1/3", "2/3", 0.254], ["Ho", "1b", 0, 0, 0.5], ["P", "2d", "1/3", "2/3", 0.7313], ["O", "2d", "1/3", "2/3", 0.9214], ["O", "6i", 0.1849, 0.8151, 0.6624]], "relaxed_in": "r²SCAN", "starting_structure": "a measured one from the Crystallography Open Database"}, "ground_state": {"method": "r²SCAN", "program": "our DFT code", "energy_above_hull_meV_per_atom": 0, "magnetic_order_without_4f_moments": "none"}, "notes_on_the_results": {"notes": ["The formation energies and levels are from single points in our DFT code with r²SCAN, at the same k-point, on the structures that VASP relaxed: the perfect cell's and the defect's at a charge of −1, and also as the trapped hole distorts it. The elements' energies are our DFT code's too, as the chemical potentials are. The structures, the spins, the orbitals that decide which states count and the relaxation that follows a capture are VASP's. So are r²SCAN's own gap and band edges above, and the energy by which the perfect crystal traps a carrier, which therefore compares only roughly with the energies here. Our DFT code holds the 4f electrons of Ho in the core too, with an f projector that was set by agreement with VASP.", "At the level (0/−1) the hole is localised on a pair of O that were 2.53 Å apart. Its energy is taken from the orbital that it empties, in the distorted cell with that orbital filled, since r²SCAN would spread it out, and moves with the valence-band top from r²SCAN to HSE06. It isn't known whether the defect can turn positive, since no starting structure put a second hole into the first one's distortion.", "At a charge of −1, it has 6 O at 2.16 Å, where Ho had 6 O at 2.22 Å. At a charge of 0 the defect has the localised hole. It is shared by two O, which close from 2.53 to 2.31 Å and hold 54% and 37% of its orbital.", "At a charge of 0 the defect can capture an electron from the conduction-band bottom, which frees 5.01 eV. The atoms then move, by 4.1 amu^½ Å in mass-weighted distance, and give 1.38 eV to phonons, so the emission peaks at 3.63 eV. Of that relaxation, 0.44 eV is the correction for the cell's size, mostly for the ions' polarisation beyond it. The motion and its forces are only those within the cell. By the forces that set off that motion, the phonons' mean energy is 72 meV, and so the Huang–Rhys factor is 19. That makes the band 0.74 eV wide at half its height in the cold, and 0.79 eV at 300 K. The two states' parabolas cross 2.4 eV up, which is the classical barrier to capture without light. Any error in HSE06's gap passes into these energies. Stiff modes rule the phonons' mean energy, so the Huang–Rhys factor is a lower bound. The electron is taken from its band's edge, though by this method it first traps itself in this crystal, by 0.16 eV, which would lower the zero-phonon line by as much. In our tests in GaN, this method's emission peaks were 0.15 to 0.9 eV too low.", "By this method a hole also traps itself in the perfect crystal, by 1.04 eV, so no more than the rest of its depth binds it to the defect.", "O₂ is taken as no richer than at 1000 K and 1 bar, and all else is at 0 K. With the Fermi level less than 4.13 eV below the conduction-band bottom its energy is below zero, so it would form until it had pushed the Fermi level back.", "Only the nearest neighbours are listed, so longer bonds may be left out. HSE06 often makes so wide a gap too narrow, by a few tenths of an eV or, in the widest, by over 2 eV, so levels may lie further from one edge or both than is given, and one just inside the true gap may be missed. The edges' error also passes into the formation energies of charged states, and of those with a shallow or localised carrier."]}, "run_times": {"this_property": ["Our DFT code, r²SCAN single point (14 atoms, 48 k-points): 7 s on 4 vCPUs (AMD EPYC).", "Our DFT code, HSE06 single point with band energies (14 atoms, 36 k-points, bands at 1 k-point): 33 s on 16 vCPUs (AMD EPYC).", "Our DFT code, r²SCAN single point with band energies (14 atoms, 100 k-points, bands at 4 k-points): 12 s on 4 vCPUs (AMD EPYC).", "Our DFT code, r²SCAN DFPT Γ-point phonons, permittivity and Born charges with their ground state (14 atoms, 48 k-points): 2.5 min on 16 vCPUs (AMD EPYC).", "pydefect, finite-size charge corrections, 11 runs: 2 to 3 s each on 4 vCPUs (AMD EPYC), summing to 25 s.", "Our DFT code, r²SCAN single point, 3 runs (56 atoms, 1 k-point): from 10 s to 10 s (both of those: charged cell) on 16 vCPUs (Intel Xeon), summing to 30 s.", "Our DFT code, r²SCAN single point with band energies (14 atoms, 100 k-points, bands at 14 k-points): 4 s on 16 vCPUs (Intel Xeon).", "Its runs, timed or not, include those on the perfect crystal, and any on an element, but not those behind its hull of competing phases."]}}